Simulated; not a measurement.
{"formula": "Bi3AuO6", "space_group": "P2/m", "property": "surface energy and band edges", "of": {"face": "(1 0 0)", "termination": "half a plane of O, with Bi at 0.43 Å beneath it as cut"}, "method": {"name": "r²SCAN on a slab", "program": "dft"}, "notes": ["The cut leaves half of one plane on each side, and a face that ends in a whole plane can have very different values.", "The cut breaks 20.2 Bi–O (2.23 to 2.66 Å) bonds per nm², for the two new faces together.", "The slab is bare and stoichiometric. A learned potential (PET-OMat) chose its cut and starting positions, from which r²SCAN relaxed it, with its middle held.", "The values leave out spin–orbit coupling.", "The remaining notes are on the crystal's structure and ground state.", "In our tests on compounds of Rh, Ir, Pd, Pt or Au with oxygen or a halogen, the gap in r²SCAN was typically 30 to 50% narrower than HSE06's, which may itself be too wide."], "caution": "Some of these results are doubtful; see the notes after them.", "structure": {"cell": {"a": 3.981, "b": 5.66, "c": 6.98, "beta": 100.2}, "sites": [["Bi", "1a", 0, 0, 0], ["Bi", "2n", 0.3904, 0.5, 0.7389], ["Au", "1c", 0, 0, 0.5], ["O", "2j", 0.5, 0.2674, 0], ["O", "4o", 0.0679, 0.2424, 0.3016]], "relaxed_in": "r²SCAN", "starting_structure": "a calculated one, made by putting other elements into a structure from the Materials Project or the Crystallography Open Database and relaxing it with the learned potential PET-OMat", "slab": {"atoms": 100, "thickness_A": 19.6, "surface_cell": {"a": 5.66, "b": 13.96, "gamma": 90.0}}}, "values": {"surface_energy_J_per_m2": null, "ionisation_energy_eV": null, "electron_affinity_eV": null}, "ground_state": {"method": "r²SCAN", "program": "dft", "energy_above_hull_meV_per_atom": 24, "magnetic_order": "none"}, "notes_on_the_results": {"notes": ["More than 3.5 Å below the face, neighbouring atoms move 1.1 Å against each other as the slab relaxes, so it may no longer be a piece of this crystal. So its figures are unreliable, and none is given as a value.", "The remaining notes are on the crystal's structure and ground state.", "The crystal's relaxation began in space group P-1 with 10 atoms in the primitive cell, and ended within 0.03 Å of the higher symmetry of space group P2/m."], "on_the_method": {"known_error": "None applies, since it gives no value."}}, "run_times": {"this_property": ["The learned potential PET-OMat, first guess at the structure, which DFT may not use (10 atoms): 9 s on 4 vCPUs (AMD EPYC).", "The learned potential PET-OMat, screening and relaxations of candidate slabs, 3 runs (at most 128 atoms): from 2.1 min (1 face) to 10 min (14 faces) on 16 vCPUs (AMD EPYC), summing to 15 min.", "r²SCAN relaxation in a fixed cell (40 atoms, 9 k-points, cell with vacuum, 7 steps): 48 s on 4 vCPUs (AMD EPYC 9R45).", "r²SCAN relaxation in a fixed cell (60 atoms, 6 k-points, cell with vacuum, 7 steps): 36 s on 16 vCPUs (AMD EPYC).", "r²SCAN single point, 4 runs: from 10 s (20 atoms, 42 k-points) to 1.9 min (60 atoms, 6 k-points, cell with vacuum) on 4 vCPUs, summing to 2.9 min.", "r²SCAN relaxation in a fixed cell, 4 runs (cell with vacuum): from 42 s (60 atoms, 6 k-points, 8 steps) to 2.4 min (100 atoms, 6 k-points, 12 steps) on 16 vCPUs (AMD EPYC), summing to 5.4 min.", "r²SCAN single point, 6 runs: from 8 s (20 atoms, 56 k-points) to 71 s (100 atoms, 8 k-points, cell with vacuum) on 16 vCPUs (AMD EPYC), summing to 3.2 min.", "r²SCAN single point (40 atoms, 4 k-points, cell with vacuum): 30 s on 4 vCPUs (AMD EPYC).", "r²SCAN single point with band energies, 3 runs (cell with vacuum): from 46 s (60 atoms, 9 k-points, bands at 20 k-points) to 2.2 min (100 atoms, 8 k-points, bands at 22 k-points) on 16 vCPUs (AMD EPYC), summing to 4.8 min.", "r²SCAN single point with band energies, 2 runs (10 atoms, bands at 1 k-point): 11 s (54 k-points) and 16 s (108 k-points) on 4 vCPUs (AMD EPYC).", "HSE06 single point with band energies (10 atoms, 108 k-points, bands at 4 k-points): 24 s on 16 vCPUs (AMD EPYC).", "HSE06 single point, 2 runs (4 k-points, cell with vacuum): 50 s (40 atoms) and 2.2 min (60 atoms) on 16 vCPUs (AMD EPYC).", "Together these used 9.0 vCPU-hours.", "These runs were for 3 cuts of its faces together."]}}